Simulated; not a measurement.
{"formula": "NaTlNpCl6", "space_group": "P-31c", "property": "magnetic ground state among collinear orders", "method": {"name": "r²SCAN+rVV10", "program": "dft", "known_error": "On compounds of Ce, Yb and the actinides in our tests, it told rightly whether a magnet has a net moment or is an antiferromagnet in 29 of 41, and gave moments to 30 of 43 that have no magnetic order."}, "notes": ["The moments are spins alone, and a site's is that within a sphere whose radius is about 0.4 of its atom's shortest bond.", "The values with spin–orbit coupling rest on a further run, with no atom moved and the spins started along c. All the others leave it out. A small change in an actinide's spin doesn't show that the coupling matters little.", "A partly filled 5f shell has several states in r²SCAN, and a calculation can end in one that is up to 0.1 eV per atom above the lowest, with another gap and another ranking of the magnetic orders.", "The moments on neptunium are the spins alone, without the orbital moment, which opposes the spin and is usually as large or larger. The real moments on neptunium, and their order, may be quite different, or they may vanish.", "r²SCAN puts the filled 5f levels of neptunium too high and the empty ones too low, so the real gap may be much wider than r²SCAN's, as it was by 1.5 to 2 eV in our tests of three dioxides.", "With spin–orbit coupling a gap in r²SCAN+rVV10 is usually too narrow, so it needn't be nearer the real one than the gap without."], "caution": "Some of these results are doubtful; see the notes after them.", "structure": {"cell": {"a": 7.057, "c": 12.997}, "sites": [["Na", "2c", "1/3", "2/3", 0.25], ["Tl", "2b", 0, 0, 0], ["Np", "2d", "2/3", "1/3", 0.25], ["Cl", "12i", 0.0172, 0.3784, 0.6345]], "relaxed_in": "r²SCAN+rVV10", "starting_structure": "a calculated one from the Alexandria database"}, "values": {"magnetic_order": "ferromagnetic", "kind_of_order_is_decided_in_this_method": false, "net_moment_μB_per_formula_unit": 3.0, "magnetisation_T": 0.12, "site_moments_μB": {"Np": 2.87}, "with_spin_orbit": {"sizes_of_spin_moments_μB": {"Np": 2.72}, "net_spin_moment_μB_per_formula_unit": 2.87}, "without_it_on_the_same_k_points": {"sizes_of_spin_moments_μB": {"Np": 2.87}, "net_spin_moment_μB_per_formula_unit": 3.0}, "list_of_orders": [{"order": "parallel spins", "energy_meV_per_magnetic_atom": 0}, {"order": "spins opposed in none of the Np–Np pairs at 7.06 Å and all at 7.67 Å", "energy_meV_per_magnetic_atom": 0.0}, {"order": "spins opposed in none of the Np–Np pairs at 7.06 Å and half at 7.67 Å", "energy_meV_per_magnetic_atom": 0.1}, {"order": "spins opposed in 2/3 of the Np–Np pairs at 7.06 Å and 1/3 at 7.67 Å", "energy_meV_per_magnetic_atom": 0.1}]}, "ground_state": {"method": "r²SCAN+rVV10", "program": "dft", "energy_above_hull_meV_per_atom": 19}, "notes_on_the_results": {"notes": ["By their coarse meshes of k-points, the list's energies can be several meV off.", "The magnetic order is undecided, since the lowest states are too close to rank with confidence. One of them has opposed spins and no net moment, and the values are for another. The spins lie 7.1 Å or more apart and hardly couple, so they would be paramagnetic at all but the lowest temperatures.", "This is the lowest state found from seven collinear starts. The list's distances and energies, per Np, are from rougher runs with fewer k-points, on the structure relaxed from parallel spins. With the full k-points, and relaxed only where that promised a gain, the best other state lies 0.1 meV per Np higher. The gap depends on the order: in r²SCAN+rVV10 and on the same k-points, another state, with opposed spins and no net moment, has a gap that is 0.07 eV wider. The list leaves out further states, from +0.2 up."]}}